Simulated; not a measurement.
{"formula": "Li3SmBi2", "space_group": "P-3m1", "property": "orbital make-up of the electronic states", "method": {"name": "r²SCAN, with Löwdin's projections of the states", "program": "our DFT code", "known_error": "In our tests on 61 crystals, our DFT code and VASP agreed within 0.05 eV on a centre and 1 point on a share nine times in ten, but another choice of orbitals often changes a share by 10 to 60% of itself, and typically moves a centre by 0.1 eV, or by 0.3 for an early metal's d and 0.7 for a metal's p."}, "notes": ["Our DFT code projects the states on free atoms' orbitals, made orthogonal by Löwdin's method, and our own script averages over energy, so counts and shares are approximate.", "A shell's centre is the mean energy of the middle 80% of its filled states, over all its element's atoms, and its marks are the means around their 10% and 90% points. Its count includes its share of the bonds, so a formally empty shell has one too.", "Energies are from the Fermi level, and states are counted down to −17 eV. A shell may have gaps between its marks, so its centre is a mean and needn't be a level. Weight in a distant band can pull a mark far out, and the centre too.", "Densities of states are of both spins, and are converged to about 5%, except beside narrow peaks and in dips. Those at the Fermi level are averaged over about 0.1 eV, so beside a steep edge they take in its tail.", "The rest of the states lies in shells that aren't named, such as most elements' outer s, or in no orbital, as between the atoms. Most metals' empty p shells aren't projected on, so their neighbours' counts and shares take in part of that weight.", "The d shell of Sm is wide enough to take in part of the neighbours' states, so its weight in the filled states and at the Fermi level can be too high.", "These states are calculated without spin–orbit coupling, which would split Bi 6p.", "The remaining notes are on the crystal's structure and ground state.", "Sm is calculated as trivalent, with its 4f electrons held in the core, so their moment and levels are left out. Its PAW file is pslibrary's, regenerated with an added f projector that was set by agreement with VASP.", "The ground state's values with spin–orbit coupling are our DFT code's without it, plus the changes that VASP finds in r²SCAN, since our DFT code can't add it with our PAW files that hold 4f electrons in the core."], "caution": "The crystal's structure or ground state is in some doubt; see the notes after the results.", "structure": {"cell": {"a": 4.663, "c": 7.409}, "sites": [["Li", "1a", 0, 0, 0], ["Li", "2d", "1/3", "2/3", 0.1469], ["Sm", "1b", 0, 0, 0.5], ["Bi", "2d", "1/3", "2/3", 0.7508]], "relaxed_in": "r²SCAN", "starting_structure": "a measured one from the Crystallography Open Database"}, "values": {"filled_shells": {"Sm 5d": {"electrons_per_atom": 2.0, "centre_eV": null, "lower_mark_eV": null, "upper_mark_eV": -1.4}, "Bi 6s": {"electrons_per_atom": 1.7, "centre_eV": -11.06, "lower_mark_eV": -11.4, "upper_mark_eV": -10.2}, "Bi 6p": {"electrons_per_atom": 4.3, "centre_eV": -2.54, "lower_mark_eV": -3.9, "upper_mark_eV": -1.3}}, "states_at_the_fermi_level_per_eV_per_atom": 0.026, "mean_states_per_eV_per_atom_in_ranges_from_the_fermi_level": {"−1.5 to 0 eV": 0.17, "−0.3 to 0 eV": 0.014, "0 to 0.3 eV": 0.089, "0 to 1.5 eV": 0.3}, "shares_at_the_fermi_level_percent": {"Sm 5d": 66, "Bi 6p": 22, "the rest": 12}, "states_at_the_fermi_level_per_eV_per_atom_of_its_element": {"Sm 5d": 0.1, "Bi 6s": 0.0, "Bi 6p": 0.017}}, "ground_state": {"method": "r²SCAN", "program": "our DFT code", "energy_above_hull_meV_per_atom": 0, "magnetic_order_without_4f_moments": "none"}, "notes_on_the_results": {"notes": ["Part of Sm 5d lies far down, among the s bands, which pull its lower mark down to −7.5 eV, and can pull its centre too, which comes out at −2.55 eV, so neither is given as a value.", "Within 1.5 eV of the Fermi level the density of states, per eV and atom and averaged over about 0.1 eV, is highest (0.52) at the lower end of that range. Within 1.5 eV of the Fermi level it is lowest (0.012) at −0.10 eV.", "The remaining notes are on the crystal's structure and ground state.", "The ground state's bands, in r²SCAN, touch or overlap only slightly, and that functional can close a real gap."]}, "run_times": {"this_property": ["Our DFT code, r²SCAN single point with density of states (6 atoms, 405 k-points, 2,304-point k-mesh for the density of states): 9 s on 16 vCPUs (AMD EPYC)."]}}